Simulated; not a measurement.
{"material": "amorphous SiO₂/largely crystalline HfO₂ with an oxide layer of Nb", "family": "dipole layers between amorphous silica and largely crystalline hafnia", "design": {"dopant": "Nb", "codopant": null, "share": 50}, "added_cations_1e14_per_cm2": {"Nb": 7.26}, "method": "Learned potentials made this structure. NEP89 quenched the two films, and PET-MAD relaxed them, and then, with every mass set to 25 u, melted the middle of the stack at 5000 K, held it at 3200 K for 4.5 ps, cooled it to 1400 K in 9 ps and then to 100 K, and relaxed it. r²SCAN at 500 eV (PAW, Γ point, dipole correction) then relaxed it for up to 12 steps, towards 0.12 eV/Å. Atoms tagged 0 stayed where the potentials put them, and those tagged 2 moved as one body. The undoped stacks' and crystalline oxides' values were calculated beforehand in the DFT code, with the same PAW files. A threshold shift is the vacuum step of a blank, which is the same stack with a layer of HfO₂, less this stack's.", "check_against_measurements": "This method missed its check: for six elements, differences between mean shifts were 0.32 V off, where 0.25 was allowed and predicting no change gives 0.44. That supports a large change's direction, and not its size. The other quantities are unchecked. No measured shift was compared for Nb.", "limits": "There is no silicon channel, gate metal or fixed charge, and the layer was put at the interface by hand. The potentials have no explicit long-range electrostatics. PET-MAD's energies favour large dipoles more than r²SCAN's do, so it probably exaggerates differences between layers. The slab's free faces can set its gap. The melt's height is fixed by an assumed volume for each oxide, which the added thickness mostly repeats.", "note": "This is one small glass. Its step scatters from glass to glass by 0.6 to 1.2 V, depending on the layer, so only the mean of many is a prediction. A state's shares are as the DFT code divides it among the atoms, and another division would give other shares.", "zero_of_the_shifts": "The blank only adds HfO₂ to HfO₂, which should shift nothing, yet its vacuum step lies 0.26 ± 0.05 V from that of the stack with no layer, for an unknown cause. So the zero of these shifts is unsure by about that much, and those from the blank were mostly more negative than the measured ones. This layer's mean shift is negative from the blank and positive from the stack with no layer, so the calculation doesn't show which way it moves a threshold.", "threshold_shift_of_all_cells_V": {"mean": -0.194, "standard_error": 0.054, "cells": 128, "mean_from_the_stack_with_no_layer": 0.071}, "r2SCAN": {"vacuum_step_hafnia_less_silica_eV": -1.274, "slab_gap_eV": 2.85, "highest_filled_state_shares": {"O": 0.96, "Si": 0.0, "Hf": 0.04, "Nb": 0.0}, "lowest_empty_state_shares": {"O": 0.32, "Si": 0.01, "Hf": 0.01, "Nb": 0.66}, "threshold_shift_V": -0.37, "largest_force_left_eV_per_angstrom": 0.093, "dopants": {"Nb": {"effective_coordination_number": 4.87, "oxygen_bond_angstrom": 1.931, "share_of_its_oxygens_on_Si": 0.09, "share_of_its_oxygens_on_Hf": 0.76}}, "Si_O_Si_bridges": 45, "oxygens_on_one_Si": 6, "O_O_bonds": 0}, "structure_from_the_learned_potentials": {"cell_angstrom": [10.5, 10.5, 30.0], "elements": "O Si Si O O Si Si O O Si O O Si O O O O O Si O O O O O O O O O Si O O Si O O O Si Si O O O Si O O O Si O O Si O O Si Si Si O Si O O O O Si O O Si Si Si O Si Si O O O O O O Hf O Hf Hf O O O O Hf Hf O Hf O O O O O O Hf Hf O O Hf Hf O O Hf O O Hf Hf O O O O Hf Hf O O Hf O O Hf O O O O O Hf O O Hf O Hf O Hf O O O O Hf O O O Hf O O O O Hf Nb O O O O O O O Nb Nb Nb O O O O O Nb O Nb O Nb O O O O O Nb O", "tags": "0111010000010110100011110101010100000000111101111010001110010101110110011122112221212211122212112211221222211112112111221212121112222212112211211111111111111111111111111111", "positions_angstrom": [[0.079, 10.281, 7.78], [10.378, 4.227, 11.334], [7.658, 5.676, 10.587], [0.696, 3.874, 9.957], [1.404, 2.57, 7.576], [6.699, 3.147, 9.244], [5.028, 10.358, 7.144], [2.867, 2.865, 5.466], [10.083, 4.404, 7.799], [9.795, 4.608, 6.188], [2.537, 8.238, 8.548], [7.767, 2.387, 10.207], [1.362, 2.436, 5.954], [8.919, 8.619, 11.868], [2.696, 1.824, 10.922], [9.0, 10.304, 5.62], [8.422, 6.9, 9.88], [5.268, 10.115, 8.723], [1.043, 3.939, 8.376], [8.203, 4.44, 5.837], [8.532, 9.263, 9.251], [6.283, 6.17, 11.383], [0.8, 0.203, 12.333], [0.261, 8.494, 10.199], [4.459, 1.349, 6.84], [7.302, 9.279, 13.737], [0.972, 0.906, 5.564], [4.597, 8.092, 10.51], [0.024, 10.211, 6.142], [3.452, 4.606, 17.954], [4.045, 9.175, 6.611], [4.348, 1.971, 11.009], [6.815, 3.069, 7.62], [0.403, 8.743, 5.621], [2.076, 5.134, 7.981], [9.358, 0.05, 8.832], [3.682, 5.298, 8.203], [0.218, 3.483, 5.427], [10.279, 6.094, 5.738], [7.656, 1.917, 5.501], [4.743, 6.482, 10.893], [1.785, 7.681, 12.586], [8.929, 4.998, 11.362], [4.487, 2.976, 12.348], [0.621, 7.326, 6.361], [4.282, 5.491, 9.687], [3.75, 2.508, 15.133], [5.291, 9.599, 10.298], [6.68, 9.383, 11.07], [2.228, 7.192, 6.15], [7.743, 9.66, 12.262], [4.264, 2.882, 6.312], [7.805, 0.562, 6.366], [8.265, 0.832, 7.911], [8.925, 1.709, 11.129], [5.23, 2.646, 9.818], [7.026, 4.706, 9.482], [6.435, 10.212, 6.361], [4.238, 3.925, 7.569], [1.984, 6.327, 11.797], [4.31, 6.599, 7.449], [1.703, 6.471, 10.202], [3.308, 7.849, 7.159], [1.976, 1.272, 12.293], [1.196, 7.65, 9.206], [9.865, 0.925, 10.065], [7.058, 3.302, 6.049], [9.157, 8.253, 10.328], [3.605, 5.973, 12.017], [5.545, 3.432, 5.432], [0.199, 7.421, 7.945], [9.901, 2.768, 11.889], [0.613, 8.397, 17.042], [5.211, 5.623, 19.659], [4.087, 3.743, 23.047], [0.205, 3.746, 24.521], [4.032, 8.55, 16.867], [0.367, 0.012, 16.993], [5.502, 5.498, 22.564], [2.973, 5.493, 22.759], [2.647, 0.242, 24.57], [7.33, 1.313, 15.915], [6.75, 1.992, 24.147], [10.302, 7.74, 18.941], [8.224, 5.493, 22.759], [6.751, 8.992, 24.148], [9.951, 1.651, 16.334], [9.148, 0.614, 20.964], [10.488, 9.823, 19.024], [7.896, 7.242, 24.571], [5.456, 3.746, 24.519], [5.5, 1.996, 22.562], [5.415, 3.916, 18.604], [1.502, 8.991, 24.149], [3.968, 2.486, 19.127], [2.344, 4.741, 20.198], [1.501, 5.492, 24.15], [4.088, 7.243, 23.048], [8.089, 6.802, 15.376], [6.894, 7.451, 20.633], [1.501, 1.992, 24.147], [0.206, 0.246, 24.521], [8.967, 9.598, 16.296], [9.339, 3.743, 23.047], [9.338, 7.245, 23.048], [0.205, 7.248, 24.523], [0.251, 1.997, 22.564], [9.058, 4.011, 20.931], [6.701, 0.111, 19.966], [7.028, 9.855, 15.559], [2.663, 9.151, 20.611], [2.974, 8.992, 22.759], [1.433, 1.305, 18.312], [3.347, 6.319, 19.355], [7.897, 0.242, 24.57], [0.76, 2.986, 19.99], [1.572, 9.309, 13.653], [5.304, 0.199, 14.82], [2.646, 7.24, 24.572], [2.973, 1.995, 22.758], [8.808, 7.227, 17.692], [8.223, 8.994, 22.759], [0.248, 5.05, 20.402], [2.647, 3.742, 24.573], [1.653, 7.552, 19.89], [9.337, 0.244, 23.046], [0.545, 5.744, 18.48], [7.192, 5.498, 20.702], [6.375, 3.549, 20.496], [4.086, 0.244, 23.046], [5.455, 0.247, 24.52], [0.252, 5.498, 22.565], [8.224, 1.994, 22.757], [5.455, 7.246, 24.523], [5.695, 9.0, 20.428], [0.252, 8.996, 22.563], [9.094, 1.819, 18.79], [4.188, 10.363, 20.966], [6.752, 5.492, 24.149], [5.502, 8.996, 22.564], [3.965, 7.483, 21.038], [4.094, 8.6, 18.956], [7.897, 3.742, 24.572], [7.526, 1.863, 20.158], [8.393, 2.344, 16.982], [6.79, 2.455, 18.247], [8.551, 4.142, 16.364], [4.735, 0.4, 11.102], [1.493, 0.158, 15.359], [7.688, 5.172, 18.798], [1.578, 0.283, 20.969], [3.25, 8.9, 14.99], [1.815, 5.398, 16.552], [3.582, 0.492, 15.226], [3.299, 3.6, 13.773], [1.807, 2.698, 13.178], [10.346, 8.552, 14.261], [2.825, 5.08, 14.862], [0.975, 5.09, 12.225], [0.354, 6.124, 15.724], [0.219, 1.085, 20.055], [8.228, 0.715, 12.19], [9.681, 7.777, 15.776], [5.956, 8.547, 16.612], [2.299, 3.113, 18.73], [2.937, 6.865, 17.301], [5.917, 5.11, 16.874], [3.662, 0.022, 17.028], [1.44, 3.628, 16.982], [3.046, 0.424, 13.225], [7.66, 5.686, 16.956], [9.548, 6.761, 20.613]]}, "structure_after_r2SCAN": {"cell_angstrom": [10.5, 10.5, 30.0], "elements": "O Si Si O O Si Si O O Si O O Si O O O O O Si O O O O O O O O O Si O O Si O O O Si Si O O O Si O O O Si O O Si O O Si Si Si O Si O O O O Si O O Si Si Si O Si Si O O O O O O Hf O Hf Hf O O O O Hf Hf O Hf O O O O O O Hf Hf O O Hf Hf O O Hf O O Hf Hf O O O O Hf Hf O O Hf O O Hf O O O O O Hf O O Hf O Hf O Hf O O O O Hf O O O Hf O O O O Hf Nb O O O O O O O Nb Nb Nb O O O O O Nb O Nb O Nb O O O O O Nb O", "tags": "0111010000010110100011110101010100000000111101111010001110010101110110011122112221212211122212112211221222211112112111221212121112222212112211211111111111111111111111111111", "positions_angstrom": [[0.079, 10.281, 7.78], [10.38, 4.214, 11.332], [7.666, 5.68, 10.585], [0.698, 3.855, 9.954], [1.404, 2.57, 7.576], [6.69, 3.15, 9.249], [5.028, 10.358, 7.144], [2.867, 2.865, 5.466], [10.083, 4.404, 7.799], [9.795, 4.608, 6.188], [2.537, 8.238, 8.548], [7.757, 2.386, 10.207], [1.362, 2.436, 5.954], [8.902, 8.632, 11.87], [2.684, 1.784, 10.927], [9.0, 10.304, 5.62], [8.439, 6.9, 9.886], [5.268, 10.115, 8.723], [1.043, 3.939, 8.376], [8.203, 4.44, 5.837], [8.541, 9.258, 9.247], [6.291, 6.19, 11.368], [0.782, 0.165, 12.309], [0.266, 8.501, 10.202], [4.459, 1.349, 6.84], [7.211, 9.294, 13.703], [0.972, 0.906, 5.564], [4.589, 8.104, 10.508], [0.024, 10.211, 6.142], [3.269, 4.58, 17.998], [4.045, 9.175, 6.611], [4.333, 1.978, 11.034], [6.815, 3.069, 7.62], [0.403, 8.743, 5.621], [2.076, 5.134, 7.981], [9.358, 0.05, 8.832], [3.682, 5.298, 8.203], [0.218, 3.483, 5.427], [10.279, 6.094, 5.738], [7.656, 1.917, 5.501], [4.744, 6.497, 10.887], [1.737, 7.647, 12.592], [8.938, 4.999, 11.362], [4.42, 2.955, 12.386], [0.621, 7.326, 6.361], [4.282, 5.495, 9.686], [3.675, 2.469, 15.179], [5.282, 9.609, 10.295], [6.684, 9.394, 11.035], [2.228, 7.192, 6.15], [7.716, 9.669, 12.249], [4.264, 2.882, 6.312], [7.805, 0.562, 6.366], [8.265, 0.832, 7.911], [8.914, 1.71, 11.127], [5.222, 2.662, 9.844], [7.035, 4.708, 9.481], [6.435, 10.212, 6.361], [4.238, 3.925, 7.569], [1.985, 6.313, 11.789], [4.31, 6.599, 7.449], [1.691, 6.467, 10.197], [3.308, 7.849, 7.159], [1.97, 1.224, 12.298], [1.193, 7.652, 9.208], [9.857, 0.929, 10.063], [7.058, 3.302, 6.049], [9.161, 8.258, 10.335], [3.609, 6.003, 12.01], [5.545, 3.432, 5.432], [0.199, 7.421, 7.945], [9.888, 2.765, 11.89], [0.49, 8.352, 17.032], [5.014, 5.574, 19.723], [3.936, 3.702, 23.091], [0.054, 3.705, 24.566], [3.9, 8.496, 16.89], [0.218, -0.024, 16.953], [5.352, 5.457, 22.608], [2.822, 5.452, 22.803], [2.496, 0.201, 24.614], [7.159, 1.184, 16.019], [6.6, 1.952, 24.192], [10.156, 7.724, 18.929], [8.073, 5.453, 22.804], [6.601, 8.951, 24.192], [9.756, 1.608, 16.355], [8.985, 0.605, 20.994], [10.205, 9.804, 18.967], [7.746, 7.201, 24.615], [5.305, 3.705, 24.564], [5.349, 1.955, 22.606], [5.249, 3.904, 18.632], [1.351, 8.95, 24.193], [3.784, 2.452, 19.158], [2.159, 4.716, 20.245], [1.351, 5.451, 24.194], [3.938, 7.203, 23.093], [7.904, 6.812, 15.38], [6.732, 7.398, 20.707], [1.351, 1.952, 24.192], [0.055, 0.205, 24.565], [8.844, 9.523, 16.27], [9.188, 3.702, 23.092], [9.187, 7.204, 23.092], [0.054, 7.207, 24.568], [0.1, 1.956, 22.608], [8.88, 3.982, 20.953], [6.567, 0.069, 19.995], [6.92, 9.737, 15.567], [2.536, 9.11, 20.673], [2.823, 8.951, 22.804], [1.249, 1.264, 18.313], [3.171, 6.296, 19.375], [7.746, 0.201, 24.614], [0.588, 2.927, 20.023], [1.489, 9.269, 13.661], [5.169, 0.106, 14.912], [2.496, 7.199, 24.616], [2.822, 1.954, 22.802], [8.7, 7.13, 17.68], [8.073, 8.953, 22.804], [0.078, 5.004, 20.435], [2.497, 3.702, 24.617], [1.523, 7.608, 19.798], [9.186, 0.203, 23.09], [0.453, 5.699, 18.479], [6.99, 5.447, 20.745], [6.186, 3.504, 20.532], [3.936, 0.203, 23.091], [5.304, 0.207, 24.564], [0.102, 5.457, 22.609], [8.073, 1.954, 22.802], [5.304, 7.206, 24.567], [5.559, 8.965, 20.46], [0.101, 8.956, 22.608], [8.915, 1.831, 18.813], [4.045, 10.321, 21.0], [6.601, 5.451, 24.193], [5.351, 8.956, 22.609], [3.772, 7.425, 21.084], [4.014, 8.532, 18.988], [7.747, 3.701, 24.616], [7.359, 1.841, 20.184], [8.202, 2.302, 17.016], [6.605, 2.426, 18.286], [8.319, 4.109, 16.369], [4.736, 0.405, 11.114], [1.36, 0.153, 15.332], [7.436, 5.161, 18.806], [1.375, 0.202, 20.953], [3.11, 8.858, 15.012], [1.646, 5.349, 16.618], [3.457, 0.464, 15.269], [3.222, 3.573, 13.825], [1.772, 2.634, 13.197], [10.273, 8.48, 14.276], [2.663, 5.012, 14.91], [1.002, 5.054, 12.213], [0.184, 6.031, 15.724], [0.033, 1.02, 20.03], [8.216, 0.718, 12.188], [9.574, 7.677, 15.762], [5.824, 8.447, 16.634], [2.122, 3.075, 18.766], [2.804, 6.821, 17.304], [5.706, 5.093, 16.893], [3.456, -0.051, 17.063], [1.311, 3.56, 17.003], [3.011, 0.368, 13.252], [7.454, 5.667, 16.949], [9.455, 6.739, 20.613]]}, "run_times": ["melt and quench of 2 cells with the learned potential PET-MAD, 64 runs (172 atoms): 2,460 to 5,323 s each on 4 vCPUs (AMD EPYC, Intel Xeon).", "r²SCAN relaxation, 128 runs (172 atoms): 103 to 619 s each on 16 vCPUs (AMD EPYC, Intel Xeon).", "HSE06 single point, 4 runs (172 atoms): 422 to 573 s each on 16 vCPUs (AMD EPYC)."]}